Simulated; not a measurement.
{"formula": "CsPbBr3", "space_group": "Pnma", "property": "the electronic and static permittivities, Born charges and optical vibrations at Γ", "method": {"name": "the dielectric response, starting from the crystal as relaxed in LDA", "program": "our DFT code", "run_in": "LDA", "as_run": ["Our DFT code calculated the response to a field and the vibrations at Γ by perturbation theory in LDA, for the relaxed crystal."], "by_quantity": ["birefringence: LDA, of the electrons alone, at long wavelengths; in size", "refractive index: LDA, of the electrons alone, at long wavelengths"], "in_general": "Perturbation theory gives the electronic permittivity and, except in most magnets, the Born charges. Where it can't take the ground state's functional, another stands in. Harmonic vibrations give the ions' part. Against measurements, r²SCAN's electronic permittivity was typically 5% off (HSE06's 2%), at worst 31% high or 66% low, and the top frequency 3%. Across 120 crystals, r²SCAN's static permittivity was typically 4% off below 20, and 21% above. Our DFT code gives the electrons' response and force constants. A repeat uses VASP. Our own scripts take slopes where runs give only forces or Berry phases, impose symmetry and sum rules, find the modes, and apply Gonze and Lee's formulas."}, "notes": ["Our DFT code calculated the response to a field and the vibrations at Γ by perturbation theory in LDA, for the relaxed crystal."], "values": {"electronic_permittivity": 4.86, "static_permittivity": 16.0, "refractive_index": 2.205, "birefringence": 0.112, "lowest_optical_vibration_at_Γ_in_cm⁻¹": 21, "highest_vibration_at_Γ_without_the_longitudinal_shift_in_cm⁻¹": 158, "highest_vibration_at_Γ_with_the_longitudinal_shift_in_cm⁻¹": 158}, "structure": {"cell": {"a": 8.365, "b": 11.484, "c": 7.595}, "sites": [["Cs", "4c", 0.0839, 0.25, 0.467], ["Pb", "4a", 0, 0, 0], ["Br", "4c", 0.4924, 0.25, 0.5772], ["Br", "8d", 0.1922, 0.5398, 0.6805]], "relaxed_in": "LDA", "starting_structure": "a measured one from the Crystallography Open Database"}, "notes_on_the_results": {"notes": ["Electronic permittivity ε∞, with the ions held: 4.90 along a, 5.08 along b and 4.59 along c, with a mean of 4.86. Well below the gap and above the vibrations, the mean gives a refractive index of 2.205, and the birefringence is 0.112.", "Born charges in e, as means over directions: Cs +1.29, Pb +4.01 (principal values +3.58, +4.17 and +4.27), Br1 −1.82 (principal values −3.93, −0.83 and −0.69), Br2 −1.74 (principal values −3.64, −0.79 and −0.78).", "Static permittivity, with the ions free and the cell held: 17.4 along a, 16.0 along b and 14.6 along c, with a mean of 16.0. Of the 11.2 that the ions add to the mean, 2.58 comes from the vibration at 91 cm⁻¹ (kinetic energy 79% Br and 20% Pb), 1.97 from that at 96 cm⁻¹ (52% Br and 47% Pb) and 1.42 from that at 88 cm⁻¹ (67% Br and 30% Pb). The lowest vibration that adds 0.1 or more is at 26 cm⁻¹ (57% Br, 29% Cs and 14% Pb), and adds 0.16. The polar vibrations' mean frequency, weighted by what each adds and taken over inverse squares, is 63 cm⁻¹.", "Optical vibrations at Γ, without the longitudinal shift, run from 21 to 158 cm⁻¹, and number 57. The lowest one's kinetic energy is 53% Pb and 39% Br, and the highest one's 100% Br. With the field that a long polar wave brings, the highest frequency in any direction is 158 cm⁻¹."]}, "run_times": {"this_calculation": ["Our DFT code, LDA DFPT Γ-point phonons, permittivity and Born charges with their ground state (20 atoms, 24 k-points, 800-point k-mesh for the field's response in a reduced basis): 6.3 min on 16 vCPUs (AMD EPYC)."]}}